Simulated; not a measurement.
{"film": "ZrSi2", "face": "ZrSi₂(021)", "precursor": "ZrBr4", "co_reactants": ["Si2Cl6", "H2"], "about": "A calculated cycle of thermal atomic layer deposition (ALD), in growth on one face of the film itself, so it says nothing of nucleation on another material. Its values are calculated, and use a measurement only where they say so. The precursor and the process may never have been tried, and volatility wasn't calculated. * marks an adsorbed species, (g) a gas and (s) a solid. Formulas show which atoms are joined, and no multiple bonds.", "caveat": "In rev-vdW-DF2's tests of this slab with Cl, CO and an adatom, a finer k-mesh than the energies' moved an energy of adsorption by up to 0.02 eV (1.3%), a wider cell (where the site was the same) by 0.03 eV (2.3%), and more held layers by 0.10 eV (7.1%), where the percentages are of those energies' mean size. By rev-vdW-DF2's static energies this ending would take up more Si even at the film's Si-poor limit, so a lone fragment here binds to a face that would probably be partly covered.", "series": ["Thermal ALD on ZrSi₂(021) with Si2Cl6 and then H2, in which the metal's precursor changes", "Thermal ALD on ZrSi₂(021) from ZrBr4, in which the co-reactant changes", "Thermal ALD from ZrBr4 and Si2Cl6 and then H2, in which the film or its face changes"], "conditions": "ZrBr4 at 10 Pa for 2 s, then Si2Cl6 at 100 Pa for 10 s, then H2 at 100 Pa for 10 s, each followed by 5 s in vacuum.", "method": {"slab": "The slab was cut from the crystal at rev-vdW-DF2's lattice (a = 3.698, b = 14.789, c = 3.674 Å), and is 8.9 Å thick, with its lowest 56% of atoms held and Si outermost. In rev-vdW-DF2 it had the lowest surface energy, by only 2.8%, of 36 endings of 9 low-index faces that aren't polar, each in its smallest cell, at chemical potentials midway between those of the film's equilibria with its two neighbouring solids.", "dft": "Plane-wave PAW DFT in our DFT code. Each adsorbed fragment and each step was calculated alone on a slab about 11 to 14 Å wide. Learned potentials proposed poses and paths, and rev-vdW-DF2 gave the structures and the adsorbates' harmonic vibrations. r²SCAN+rVV10, optB88-vdW and RPBE are single points on those. optB88-vdW is close kin to rev-vdW-DF2, so their agreement shows little. RPBE has no dispersion, and can leave a molecule unbound on those structures, which acts as a false barrier to its landing, so its kinetics means little for bulky precursors.", "network": "The steps were listed by rule: the loss of each ligand, the scissions of small fragments, chosen transfers of H and of ligands, and the ways to volatile products. A step outside that list may be faster. A metal complex or silane that any of our cycles doses is taken only in the pose in which it lands, even where a step makes it on the face. Some have a form that is lower by 0.2 to about 2 eV, so such a step can be far too slow.", "rates": "Harmonic transition-state theory, on the adsorbates' own modes less a saddle's lowest, with those under 50 cm⁻¹ raised to that, and ideal gases with their full entropy. There's no tunnelling, and equivalent paths count once. Diffusion and a molecule's landing in its adsorbed state are assumed to have no barrier. An atom joins or leaves a solid, with no barrier, as a bare adatom. On a flat face a lone one usually lies well above the solid, so the last ligand may leave more easily at a real step or island. A metal atom can also do so with one of the face's O, as at a kink, and in a further run with one halogen. Either can give etching, which may or may not be real. Where DFT's layers of a compound film's own elements, or of Al or Zn, gather into islands, atoms also pass straight between those and the solids, which can speed etching as well as growth, though a step's values are a lone adatom's. Other atoms first have to leave theirs.", "simulation": "Our own mean-field rate equations, with 15 sites a nm² and nothing fitted to measurements, ran from the clean face for up to 100 cycles. Residues can go on building up for thousands, so even a growth that isn't marked as still changing may later fall, or stop. By-products never return, one with a metal, Si or B but no C or H leaves no faster than its vapour pressure in that functional allows (where it isn't also a reactant, and the calculated solids and 100 Pa of O2 can make it up; RPBE's is often many powers of ten above the others', and can give false etching), and the face keeps its structure. In a cycle, residues stay on top and block the face, and a solid that their chemical potentials favour is only noted. The precursor was also run by itself, on the steps that all its cycles on this face share, and once more with its metal's carbides, nitrides, oxides and phosphides free to grow and one atomic layer of the film within reach. Any carbon of its own can also become graphite, with no barrier, in a third such run, and in no other. In those three its own O, and its N except on a nitride, are crowded as its other fragments are. No other solid has a surface of its own, so the model can miss the growth of an oxide that ends a real window. The cycles ended sooner only where they repeated exactly, or were very slow to integrate. Any others are marked as still changing if their deposit varied by over 5% plus 0.005 atoms a nm² in the last 30, unless they swing. A swing's mean can depend on the time steps. The metal and each calculated compound of the film's two elements can grow, with no barrier to nucleation or to mixing, though a bare metal atom reaches a compound only through its pure solid, and one atomic layer of the earlier film can react in each cycle, or in the whole of a reactant's run by itself. Many windows rest on that depth. Si or B that nothing takes up stays adsorbed, so its dose limits itself by assumption. Bare foreign adatoms that are under 1e-20 a site name no solid, unless the face also holds islands of them, or bare carbon chains.", "crowding": "A fragment's binding weakens as in DFT's layers of it, or of one with the same two or more atoms other than H, and steeply beyond the densest, which a small cell can make too sharp for a large ligand. Any other, and NH3, is raised by the layer's spreading pressure times its van der Waals footprint, and if it's volatile by at most its binding. Any attraction in DFT's layers is left out, unless single atoms gather into islands. A gas with a calculated vapour pressure counts as volatile above 1e-4 Pa, a sharp switch that can itself start or stop the growth. Only this cycle's own layers lend their curves, so another cycle on this face may crowd the same fragment differently. A molecule that may lie on top of the layer takes almost no room, so one that evaporates slowly can pile up past a layer. A metal complex's saddle is raised as its reactants are, and any other by the mean of its two sides. There are no hydrogen bonds between unlike species, so NH3 and H2O are hindered too much. In 5678 of our rev-vdW-DF2 calculations of a fragment or a saddle in a layer of another, made after this rule was chosen, the mean rise was 0.52 eV, and 0.80 eV by this rule, whose mean error was 0.50 eV (77% of the rises' mean size). 40% of those layers were of O, CO, Cl or F, and 75% on pure metals. A full layer can jam, since a step's products need their whole size in it, which can give a false lack of growth. Growth can be very sensitive to those sizes: making one residue 7% smaller cut one cycle's a hundredfold, and giving fragments that differ only in H their own sizes, in place of one, moved some onsets by over 200 K, in several functionals alike. The model also assumes that H crowds only H, that bare metal atoms crowd only each other, that a co-reactant's own O, N, halogen, Si, B, Al or Zn species crowd only each other (but for O beside a halide or oxide precursor), and that all the rest crowd each other. In DFT's layers those groups do crowd each other. The assumption stands in for a real layer's defects and for reactions on top of it, so the groups' amounts can add up to more than a real face holds. One further run has a single group."}, "checks_against_measurements": ["This model missed our pass mark against published processes (70% of each outcome right, and temperatures within 50 K, better than guessing their median and 75% in order). So did an earlier version, whose cases guided its changes. It ran at its own doses, on flat faces, and is fitted to no case, but wasn't built blind to any. Growth counted, self-limited or not, at any temperature that the paper tried, unless one foreign solid stayed favoured. The figures are rev-vdW-DF2's. Its new cases are too few for a pass. Of 6 processes that grew the metal, it grew it in 3, but all of those are just old cases with one more dose. In 6 that grew an oxide or a nitride, it grew no metal, but nothing else either. For 7 precursors, its temperatures of decomposition were a mean 219 K from the published ones (42% of the absolute temperature; +162 K with its sign), or 120 K (23%; +40 K) if their carbon can become graphite, against 85 K for guessing their median. Many of the published ones are only upper bounds, and one is disputed. On the old cases, which are no test of the changes, it grew the metal in 19 of the 24 that did (RPBE in 4, and rev-vdW-DF2 in 2 if every adsorbate crowds every other), and wrongly in 3 of the 11 that didn't. It was off by 78 K (16%; +58 K) in 18 lowest reported temperatures of growth, against 47 K for guessing, and by 267 K (50%; +255 K) in 8 of decomposition, or 126 K (24%; +37 K) with graphite, against 86 K. Temperatures outside 50 to 650 °C count as those ends, and without graphite 9 of the 15 precursors didn't decompose below 650 °C. Most of the processes that grew the metal burn the ligands of Ru, Rh or Ir, and none confirms the model's growth from a chloride, or of a silicide or an aluminide.", "The model also missed our pass mark on published processes for Co, Cu, Ni, Pt, W and four nitrides, with no silicide or aluminide among them. They were listed beforehand, but the model was then changed after runs on closely related cycles, and a few weren't calculated. In rev-vdW-DF2 it grew the metal in 13 of 15 that did (7 if every adsorbate crowds every other, and 4 in RPBE), though two of those were only a Cu precursor's own decomposition. The count stayed at 13 until more of nitrogen's steps were added, which made it 14, but that came after these results had been seen, so the gain is no test. It grew the metal in just 2 of 12 more that had been set aside as poorer tests. It grew a conducting nitride in 2 of 10 that did, and only from 450 °C. Of 28 that gave an oxide, another nitride or nothing, it wrongly grew the conductor in 11 (4 with that crowding), and nothing in 14. With O₂ or O₃ as the only co-reactant, all 12 processes of Co, Cu, Ni and W really gave oxides, but it gave the metal in 7. It was off by a mean 122 K (23% of the absolute temperature; +89 K with its sign) in 11 lowest reported temperatures of growth, most of all on the nitrides, against 79 K for guessing their median. In 11 temperatures of decomposition, many only bounds and none on Cu or Ni, it was off by 264 K (51%; +264 K), or 135 K (26%; +84 K) with graphite, against 66 K. Those figures count as 650 °C the 2 that didn't grow below that, and the 7 that didn't decompose (1 with graphite).", "Against the tabulated enthalpies of 26 whole reactions of 12 precursors (halides, carbonyls and RuO₄), for each molecule of precursor, the mean absolute error was 1.57 eV (47% of the mean size) in rev-vdW-DF2, 1.59 (47%) in r²SCAN+rVV10, 1.94 (57%) in optB88-vdW and 1.76 (52%) in RPBE. Every one was too far uphill in every method, so the methods' spread doesn't show this error. VASP repeated three of them in all but RPBE, and was a further 0.05 to 0.36 eV uphill (2% to 13% of the error). In rev-vdW-DF2, 93 differences between them of over 0.3 eV (5.1 on average) were 15% off, and 95% had the right sign. So rev-vdW-DF2 missed our pass mark (0.5 eV and 15%). For 3 that burn two precursors' ligands, the mean absolute error was 5.53 eV (8.9% of the mean size) in rev-vdW-DF2, 4.46 (7.1%) in r²SCAN+rVV10, 5.67 (9.1%) in optB88-vdW and 4.88 (7.8%) in RPBE. So rev-vdW-DF2 missed our pass mark (the same).", "Against 15 barriers of small molecules on Ru, Rh, Ir and NiAl, derived from measurements (three are those of functionals that match molecular beams, one of them RPBE), the mean absolute error was 0.41 eV (46% of the mean size) in rev-vdW-DF2, 0.50 (55%) in r²SCAN+rVV10, 0.35 (39%) in optB88-vdW and 0.16 (18%) in RPBE. On average rev-vdW-DF2 put the 7 from the gas 0.56 eV (77%) too low, the 5 splittings on the surface 0.29 eV (31%) too low and the 3 recombinations 0.28 eV (22%) too high. In rev-vdW-DF2, 29 differences between them of over 0.2 eV (0.87 on average) were 58% off, and 86% had the right sign. So rev-vdW-DF2 missed our pass mark (0.2 eV and 25%, with differences under 50% off and 85% right in sign). RPBE met it. Trends between faces are barely tested. No measured case had a halogen, a precursor or a large ligand, or was on Mo or a silicide.", "Against 9 binding energies of H, O and small molecules on Ru, Rh and Ir, derived from measurements, the mean absolute error was 0.33 eV (29% of the mean size) in rev-vdW-DF2, 0.49 (43%) in r²SCAN+rVV10, 0.33 (29%) in optB88-vdW and 0.29 (25%) in RPBE. In rev-vdW-DF2, all of them were too strong. RPBE's error is mostly that of NH₃ and two alkanes, which it binds too weakly or not at all. In rev-vdW-DF2, 7 differences between them of over 0.2 eV (0.61 on average) were 25% off, and 100% had the right sign. So rev-vdW-DF2 missed our pass mark (0.2 eV and 25%, with differences under 50% off and 85% right in sign). Trends between faces are barely tested. No measured case had a halogen, a precursor or a large ligand, or was on Mo or a compound."], "this_network": {"fragments": 50, "steps": {"with a saddle": 63, "with no saddle on their lowest proposed path": 1, "with an estimated top": 6, "dropped, since a fragment of theirs falls apart by itself": 2}, "layers": 8}, "how_steps_are_given": "Each functional's list is the reaction energy and the barrier (electronic, in eV), and log10 of the rate constant per second at 200, 300 and 400 °C. All are for the bare face, and count from reactants that lie apart, so crowding changes them. A rate is the constant times each reactant's coverage, and a landing's is for one site at its dose's pressure. The bonds and the prefactor are rev-vdW-DF2's, and the prefactor goes with the electronic barrier at 300 °C. The lists of fastest steps rank only scissions, chosen transfers and desorption, and not additions or most other reverse steps, which may be faster.", "cycle": {"simulation": "rev-vdW-DF2's at 525 °C", "outcome": "self-limited growth", "its last cycle's balance for each Zr atom, to two figures, without traces but with side reactions, which an endless supply of gas can make huge": "2.8 ZrBr4(g) + 1.1 Si2Cl6(g) + 4.8 H2(g) → 0.67 ZrSi2(s) + 0.33 ZrSi(s) + 1.7 ZrCl4(g) + 0.63 SiBr2(g) + 9.7 HBr(g)", "route": "One closed route along that cycle's net flows, for one unit of ZrSi2. Others run beside it, so its net reaction needn't be the balance.", "net": {"reaction": "5/2 ZrBr4(g) + Si2Cl6(g) + 5 H2(g) → ZrSi2(s) + 3/2 ZrCl4(g) + 10 HBr(g)", "electronic energy, and free energy at 200, 300 and 400 °C with each gas at 1 bar, in eV": {"rev-vdW-DF2": [7.9, 5.63, 5.19, 4.77], "r²SCAN+rVV10": [8.55, 6.28, 5.84, 5.42], "optB88-vdW": [8.67, 6.4, 5.96, 5.54], "RPBE": [7.7, 5.43, 4.99, 4.57]}, "agreement": "The functionals agree on the sign at 300 °C, where they differ by up to 0.97 eV, or 18% of its mean size."}, "doses": [{"dose": "ZrBr4", "sum": "5/2 ZrSi2(s) + 5/2 ZrBr4(g) → 5 ZrSi(s) + 10 Br*", "steps": [{"step": "ZrBr4(g) → ZrBr4*", "times": "5/2", "rev-vdW-DF2": [-1.75, 0.0, 3.6, 3.6, 3.5], "r²SCAN+rVV10": [-1.73, 0.0, 3.6, 3.6, 3.5], "optB88-vdW": [-1.71, 0.0, 3.6, 3.6, 3.5], "RPBE": [-0.05, 0.0, -1.3, -1.1, -1.0]}, {"step": "ZrBr4* → ZrBr3* + Br*", "times": "5/2", "rev-vdW-DF2": [-0.87, 0.31, 9.3, 9.9, 10.3], "r²SCAN+rVV10": [-0.97, 0.23, 10.1, 10.5, 10.8], "optB88-vdW": [-0.78, 9.5, 10.0, 10.4], "RPBE": [-0.75, 0.18, 10.7, 11.0, 11.2], "bonds_at_the_saddle": "Zr–Br 3.45 Å", "log10_prefactor": 12.6}, {"step": "ZrBr3* → ZrBr2* + Br*", "times": "5/2", "rev-vdW-DF2": [-0.07, 0.67, 5.6, 6.9, 7.8], "r²SCAN+rVV10": [-0.16, 0.77, 4.6, 6.0, 7.0], "optB88-vdW": [-0.05, 0.69, 5.4, 6.7, 7.6], "RPBE": [-0.26, 0.67, 5.6, 6.8, 7.7], "bonds_at_the_saddle": "Zr–Br 3.55 Å", "log10_prefactor": 12.8}, {"step": "ZrBr2* → ZrBr* + Br*", "times": "5/2", "rev-vdW-DF2": [0.05, 0.73, 4.9, 6.2, 7.2], "r²SCAN+rVV10": [0.0, 0.84, 3.7, 5.2, 6.3], "optB88-vdW": [0.07, 0.74, 4.8, 6.1, 7.1], "RPBE": [0.0, 0.77, 4.5, 5.9, 6.9], "bonds_at_the_saddle": "Zr–Br 3.17 Å", "log10_prefactor": 12.6}, {"step": "ZrBr* → Zr* + Br*", "times": "5/2", "rev-vdW-DF2": [0.58, 1.1, 0.6, 2.6, 4.1], "r²SCAN+rVV10": [0.59, 1.26, -1.1, 1.2, 2.9], "optB88-vdW": [0.66, 1.17, -0.1, 2.1, 3.6], "RPBE": [0.82, 1.42, -2.8, -0.1, 1.7], "bonds_at_the_saddle": "Zr–Br 3.37 Å", "log10_prefactor": 12.3}, {"step": "Zr* → Zr(s)", "times": "5/2", "reaction_energy_eV": {"rev-vdW-DF2": 0.42, "r²SCAN+rVV10": 0.54, "optB88-vdW": 0.37, "RPBE": 0.44}}, {"step": "ZrSi2(s) → ZrSi(s) + Si*", "times": "5", "reaction_energy_eV": {"rev-vdW-DF2": -0.1, "r²SCAN+rVV10": -0.19, "optB88-vdW": -0.13, "RPBE": -0.17}}, {"step": "1/2 Zr(s) + Si* → 1/2 ZrSi2(s)", "times": "5", "reaction_energy_eV": {"rev-vdW-DF2": -0.78, "r²SCAN+rVV10": -0.8, "optB88-vdW": -0.73, "RPBE": -0.72}}]}, {"dose": "Si2Cl6", "sum": "5 ZrSi(s) + Si2Cl6(g) → 7/2 ZrSi2(s) + 3/2 ZrCl4(g)", "steps": [{"step": "Si2Cl6(g) → Si2Cl6*", "rev-vdW-DF2": [-0.52, 0.0, 4.7, 4.7, 4.4], "r²SCAN+rVV10": [-0.54, 0.0, 4.7, 4.7, 4.5], "optB88-vdW": [-0.7, 0.0, 4.7, 4.7, 4.6], "RPBE": [0.46, 0.46, -4.9, -3.8, -3.0]}, {"step": "Si2Cl6* → 2 SiCl3*", "note": "Its top isn't a converged saddle, but is held where a learned potential's was. In DFT further bonds parted beyond its top.", "rev-vdW-DF2": [-1.79, 9.9, 10.4, 10.8], "r²SCAN+rVV10": [-1.94, 0.49, 7.8, 8.6, 9.3], "optB88-vdW": [-1.67, 0.38, 8.9, 9.6, 10.1], "RPBE": [-1.19, 0.92, 3.2, 4.9, 6.1], "log10_prefactor": 13.0}, {"step": "SiCl3* → SiCl2* + Cl*", "times": "2", "rev-vdW-DF2": [-0.67, 0.3, 9.2, 9.7, 10.1], "r²SCAN+rVV10": [-0.72, 0.5, 7.1, 8.0, 8.6], "optB88-vdW": [-0.58, 0.37, 8.4, 9.1, 9.6], "RPBE": [-0.63, 0.5, 7.1, 8.0, 8.6], "bonds_at_the_saddle": "Cl–Si 2.75 Å", "log10_prefactor": 12.4}, {"step": "SiCl2* → SiCl* + Cl*", "times": "2", "rev-vdW-DF2": [-0.87, 0.21, 10.0, 10.4, 10.7], "r²SCAN+rVV10": [-0.89, 0.34, 8.7, 9.3, 9.8], "optB88-vdW": [-0.77, 0.26, 9.5, 10.0, 10.3], "RPBE": [-0.78, 0.3, 9.1, 9.6, 10.0], "bonds_at_the_saddle": "Si–Cl 2.30 Å", "log10_prefactor": 12.3}, {"step": "SiCl* → Cl* + Si*", "times": "2", "rev-vdW-DF2": [-0.39, 0.64, 5.8, 7.0, 7.8], "r²SCAN+rVV10": [-0.43, 0.83, 3.8, 5.3, 6.4], "optB88-vdW": [-0.43, 0.59, 6.3, 7.4, 8.2], "RPBE": [-0.15, 0.93, 2.7, 4.4, 5.6], "bonds_at_the_saddle": "Si–Cl 2.58 Å", "log10_prefactor": 12.6}, {"step": "ZrSi(s) + Si* → ZrSi2(s)", "times": "5", "reaction_energy_eV": {"rev-vdW-DF2": 0.1, "r²SCAN+rVV10": 0.19, "optB88-vdW": 0.13, "RPBE": 0.17}}, {"step": "1/2 ZrSi2(s) → 1/2 Zr(s) + Si*", "times": "3", "reaction_energy_eV": {"rev-vdW-DF2": 0.78, "r²SCAN+rVV10": 0.8, "optB88-vdW": 0.73, "RPBE": 0.72}}, {"step": "Zr(s) → Zr*", "times": "3/2", "reaction_energy_eV": {"rev-vdW-DF2": -0.42, "r²SCAN+rVV10": -0.54, "optB88-vdW": -0.37, "RPBE": -0.44}}, {"step": "Zr* + Cl* → ZrCl*", "times": "3/2", "rev-vdW-DF2": [-0.65, 0.68, 5.7, 6.9, 7.8], "r²SCAN+rVV10": [-0.66, 0.84, 4.0, 5.5, 6.6], "optB88-vdW": [-0.72, 0.65, 5.9, 7.2, 8.0], "RPBE": [-0.89, 0.75, 4.9, 6.3, 7.3], "bonds_at_the_saddle": "Zr–Cl 3.28 Å", "log10_prefactor": 12.9}, {"step": "ZrCl* + Cl* → ZrCl2*", "times": "3/2", "rev-vdW-DF2": [-0.06, 0.8, 4.3, 5.8, 6.8], "r²SCAN+rVV10": [-0.02, 0.86, 3.7, 5.2, 6.4], "optB88-vdW": [-0.09, 0.76, 4.8, 6.1, 7.2], "RPBE": [-0.01, 0.59, 6.5, 7.6, 8.4], "bonds_at_the_saddle": "Zr–Cl 3.57 Å", "log10_prefactor": 12.8}, {"step": "ZrCl2* + Cl* → ZrCl3*", "times": "3/2", "rev-vdW-DF2": [0.0, 0.9, 3.4, 5.0, 6.2], "r²SCAN+rVV10": [0.05, 1.07, 1.5, 3.5, 4.9], "optB88-vdW": [-0.07, 0.87, 3.6, 5.2, 6.4], "RPBE": [0.04, 0.98, 2.5, 4.3, 5.6], "bonds_at_the_saddle": "Zr–Cl 3.36 Å", "log10_prefactor": 12.9}, {"step": "ZrCl3* + Cl* → ZrCl4*", "times": "3/2", "rev-vdW-DF2": [0.67, 0.88, 3.5, 5.2, 6.3], "r²SCAN+rVV10": [0.8, 0.85, 3.9, 5.5, 6.6], "optB88-vdW": [0.62, 0.77, 4.7, 6.1, 7.1], "RPBE": [0.74, 0.74, 4.6, 6.1, 7.1], "bonds_at_the_saddle": "Zr–Cl 3.19 Å", "log10_prefactor": 12.9}, {"step": "ZrCl4* → ZrCl4(g)", "times": "3/2", "rev-vdW-DF2": [1.64, 1.64, 0.9, 3.8, 5.8], "r²SCAN+rVV10": [1.64, 1.64, 1.0, 3.8, 5.8], "optB88-vdW": [1.61, 1.61, 1.2, 4.0, 6.0], "RPBE": [-0.02, 0.0, 13.0, 13.1, 13.1], "log10_prefactor": 18.2}]}, {"dose": "H2", "sum": "5 H2(g) + 10 Br* → 10 HBr(g)", "steps": [{"step": "H2(g) → H2*", "times": "5", "rev-vdW-DF2": [-0.14, 0.0, 4.8, 4.7, 4.7], "r²SCAN+rVV10": [-0.17, 0.0, 5.1, 5.0, 4.9], "optB88-vdW": [-0.11, 0.0, 4.4, 4.4, 4.5], "RPBE": [0.06, 0.06, 2.6, 2.9, 3.2]}, {"step": "H2* → 2 H*", "times": "5", "rev-vdW-DF2": [-0.97, 0.32, 10.5, 10.9, 11.2], "r²SCAN+rVV10": [-1.15, 0.31, 10.7, 11.1, 11.3], "optB88-vdW": [-0.96, 0.37, 10.1, 10.5, 10.9], "RPBE": [-0.93, 0.36, 10.1, 10.6, 10.9], "bonds_at_the_saddle": "H–H 1.20 Å", "log10_prefactor": 13.8}, {"step": "Br* + H* → HBr*", "times": "10", "rev-vdW-DF2": [2.02, 2.14, -8.5, -4.6, -1.8], "r²SCAN+rVV10": [2.25, 2.36, -10.8, -6.5, -3.4], "optB88-vdW": [2.01, 2.13, -8.4, -4.5, -1.7], "RPBE": [1.89, 1.99, -6.9, -3.2, -0.6], "bonds_at_the_saddle": "Br–H 1.47 Å", "log10_prefactor": 14.2}, {"step": "HBr* → HBr(g)", "times": "10", "rev-vdW-DF2": [0.33, 0.33, 11.7, 12.2, 12.5], "r²SCAN+rVV10": [0.32, 0.32, 11.8, 12.3, 12.6], "optB88-vdW": [0.35, 0.35, 11.5, 12.0, 12.3], "RPBE": [-0.12, 0.0, 13.0, 13.1, 13.1], "log10_prefactor": 15.1}]}]}, "competing_reactions": {"fastest_steps_of_each_reactant_and_ligand": {"ZrBr4*": [{"step": "ZrBr4* + Si* → ZrBr3* + SiBr*", "rev-vdW-DF2": [-0.41, 0.31, 9.3, 9.9, 10.3], "r²SCAN+rVV10": [-0.46, 0.35, 8.9, 9.6, 10.0], "optB88-vdW": [-0.28, 0.31, 9.2, 9.8, 10.2], "RPBE": [-0.54, 0.47, 7.6, 8.4, 9.1], "bonds_at_the_saddle": "Zr–Br 3.19 Å, Br–Si 3.28 Å", "log10_prefactor": 12.6}, {"step": "ZrBr4* → ZrBr3* + Br*", "values": "as above"}, {"step": "ZrBr4* → ZrBr4(g)", "rev-vdW-DF2": [1.75, 1.75, -0.2, 2.9, 5.0], "r²SCAN+rVV10": [1.73, 1.73, 0.0, 3.0, 5.1], "optB88-vdW": [1.71, 1.71, 0.2, 3.2, 5.3], "RPBE": [0.05, 0.05, 13.0, 13.1, 13.1], "log10_prefactor": 18.2}], "Si2Cl6*": [{"step": "Si2Cl6* → Si2Cl6(g)", "rev-vdW-DF2": [0.52, 0.52, 12.1, 12.9, 13.1], "r²SCAN+rVV10": [0.54, 0.54, 11.9, 12.7, 13.1], "optB88-vdW": [0.7, 0.7, 10.3, 11.4, 12.1], "RPBE": [-0.46, 0.0, 13.0, 13.1, 13.1], "log10_prefactor": 17.5}, {"step": "Si2Cl6* → 2 SiCl3*", "values": "as above"}, {"step": "Si2Cl6* → SiCl2SiCl3* + Cl*", "note": "Its top is the highest of several saddles.", "rev-vdW-DF2": [-1.69, 0.19, 10.0, 10.4, 10.6], "r²SCAN+rVV10": [-1.73, 0.26, 9.4, 9.8, 10.2], "optB88-vdW": [-1.56, 0.26, 9.3, 9.8, 10.1], "RPBE": [-0.96, 0.74, 4.3, 5.6, 6.6], "bonds_at_the_saddle": "Si–Cl 2.11 Å", "log10_prefactor": 12.1}], "H2*": [{"step": "H2* → H2(g)", "rev-vdW-DF2": [0.14, 0.14, 13.0, 13.1, 13.1], "r²SCAN+rVV10": [0.17, 0.17, 13.0, 13.1, 13.1], "optB88-vdW": [0.11, 0.11, 13.0, 13.1, 13.1], "RPBE": [-0.06, 0.0, 13.0, 13.1, 13.1], "log10_prefactor": 14.3}, {"step": "H2* → 2 H*", "values": "as above"}, {"step": "H2* + Br* → HBr* + H*", "rev-vdW-DF2": [1.05, 1.37, -0.9, 1.5, 3.2], "r²SCAN+rVV10": [1.1, 1.42, -1.5, 1.0, 2.7], "optB88-vdW": [1.04, 1.36, -0.8, 1.5, 3.2], "RPBE": [0.96, 1.29, -0.2, 2.1, 3.7], "bonds_at_the_saddle": "H–H 0.91 Å, H–Br 1.82 Å", "log10_prefactor": 13.5}]}, "the_precursor_alone": {"about": "One dose and purge of the precursor on the clean face at 400 °C, in rev-vdW-DF2's simulation.", "gases_given_off_less_taken_up_per_nm2": {"ZrBr4(g)": -0.76}, "left_on_each_nm2": {"Si*": 4.2, "Br*": 3.0}, "one_of_its_routes": "ZrSi2(s) + ZrBr4(g) → 2 ZrSi(s) + 4 Br*", "steps": [{"step": "ZrBr4(g) → ZrBr4*", "values": "as above"}, {"step": "ZrBr4* → ZrBr3* + Br*", "values": "as above"}, {"step": "ZrBr3* → ZrBr2* + Br*", "values": "as above"}, {"step": "ZrBr2* → ZrBr* + Br*", "values": "as above"}, {"step": "ZrBr* → Zr* + Br*", "values": "as above"}, {"step": "Zr* → Zr(s)", "values": "as above"}, {"step": "ZrSi2(s) → ZrSi(s) + Si*", "times": "2", "values": "as above"}, {"step": "1/2 Zr(s) + Si* → 1/2 ZrSi2(s)", "times": "2", "values": "as above"}]}, "by_thermodynamics": {"about": "Each reactant's most favourable overall reaction by itself or with the film, whatever its rate, among the calculated solids and this network's gases, by rev-vdW-DF2's free energy at 300 °C.", "ZrBr4": "none", "Si2Cl6": {"reaction": "3/2 ZrSi2(s) + Si2Cl6(g) → 5 Si(s) + 3/2 ZrCl4(g)", "electronic energy, and free energy at 200, 300 and 400 °C with each gas at 1 bar, in eV": {"rev-vdW-DF2": [-1.03, -1.48, -1.57, -1.66], "r²SCAN+rVV10": [-1.08, -1.53, -1.62, -1.71], "optB88-vdW": [-1.55, -2.0, -2.09, -2.18], "RPBE": [-1.4, -1.86, -1.95, -2.04]}, "agreement": "The functionals agree on the sign at 300 °C, where they differ by up to 0.52 eV, or 29% of its mean size."}, "H2": "none"}, "decomposition_in_the_gas": {"method": "Single points in Gaussian bases in our DFT code, on PBE0-D3(BJ) structures, for the single steps that a search with the learned potential OrbMol-v2 found likeliest. Saddles have transition-state theory's rates, and bonds that break without one a ceiling, from rejoining at every collision. The rates are for 10 Pa of the vapour in 100 Pa of N2, and are forward ones alone, so less is lost where the products rejoin. Surfaces, chains and routes of several steps aren't counted, and can be far faster. Against 5 measured rates of silanes' and aluminium alkyls' eliminations at high pressure, the rates were off by a mean factor of 18.1 in ωB97M-V, 19.8 in PBE0-D3(BJ) and 86.0 in r²SCAN-D4. As free-energy barriers, in ωB97M-V, 8 differences between them of over 0.2 eV (0.68 on average) were 29% off, and 100% had the right sign. So ωB97M-V missed our pass mark (tenfold, with differences under 50% off and 85% right in sign). No transition metal's rate was checked, nor the slowing at low pressure. These rates aren't in the simulation.", "ZrBr4": {"fastest_at_400_°C": "ZrBr4 → ZrBr3 + Br", "log10 of a ceiling on the calculated channels' forward rate per second at 200, 300 and 400 °C": {"ωB97M-V": [-26.1, -18.9, -14.0], "PBE0-D3(BJ)": [-27.4, -20.0, -14.9], "r²SCAN-D4": [-28.3, -20.7, -15.5], "ωB97M(2)": [-27.6, -20.1, -15.0], "CCSD(T)": [-27.6, -20.1, -15.0]}}, "Si2Cl6": {"fastest_at_400_°C": "Si2Cl6 → SiCl4 + SiCl2", "log10 of the calculated channels' forward rate per second at 200, 300 and 400 °C": {"ωB97M-V": [-7.2, -3.5, -1.0], "PBE0-D3(BJ)": [-7.7, -3.9, -1.3], "r²SCAN-D4": [-7.7, -4.0, -1.3], "ωB97M(2)": [-8.3, -4.4, -1.7], "CCSD(T)": [-8.8, -4.8, -2.1]}}, "H2": {"fastest_at_400_°C": "H2 → 2 H", "log10 of a ceiling on the calculated channels' forward rate per second at 200, 300 and 400 °C": {"ωB97M-V": [-39.8, -31.6, -25.8], "PBE0-D3(BJ)": [-38.0, -30.1, -24.5], "r²SCAN-D4": [-39.4, -31.3, -25.6], "ωB97M(2)": [-39.8, -31.6, -25.8], "CCSD(T)": [-40.2, -31.9, -26.1]}}}}, "simulated_growth": {"about": "Simulated every 25 °C. Growth is the metal's atoms a nm² in the last cycle, and counts from 0.15. It's unlimited, as in chemical vapour deposition, if it's over 30 or if a dose of the precursor by itself still deposits over a quarter as much after 200 to 1,900 s of it, on the shared steps, which lack any traps or routes that this cycle's add. That deposit may then still be changing, by tenfold or more. What one reactant deposits otherwise is named at about that share, and etching is a net loss of the metal. Such rates assume an endless supply of gas. Self-limited growth needn't be saturated, since the cycle may clear the residues that stop a reactant by itself. A window is where growth is self-limited, the metal's share of the deposit is within 9 at.% of the film's, the precursor doesn't go on depositing with its residues, and no foreign solid is named. One is named only if it's favoured at the end of every dose (in unlimited growth, of the precursor's), among the elements and the incomplete set of compounds, nearly all binary, that were calculated. The face also has to hold over one atom a nm² of each of its foreign elements, even if only in whole ligands, so a solid may be favoured within a window too. Of several, the one that gains most for each of its atoms is named, though another may be more stable. All four functionals put every checked deposition from a halide, a carbonyl or RuO4 too far uphill, by about half of its enthalpy's mean size, so a lack of growth, or etching, may be false even where they agree.", "rev-vdW-DF2": {"outcomes": {"50 to 500 °C": "no growth of ZrSi2", "525 to 550 °C": "self-limited growth", "600 to 650 °C": "no growth of ZrSi2"}, "°C": [100, 150, 200, 250, 300, 350, 400], "Zr in a cycle": [0, 0, 0, 0, -0.0056, 0, 0.018], "Si in a cycle": [0.011, 0.0097, 0.0086, 0, 0, 0.0065, 0.036], "Zr from the precursor alone": [0, 0, 0.028, 0, 0, 0, 0], "still_changing_in_the_last_cycle": "175 and 300 to 325 °C", "at_400_°C_where_the_cycles_give_no_growth": {"left_on_each_nm2": {"Si*": 6.6, "Br*": 3.1}, "most_limiting_step": "Br* + H* → HBr*, in the dose and purge of H2. Its barrier on the bare face is 2.14 eV. Made ten times faster both ways, it raises the growth a few cycles later from 0.018 to 0.068, the most of 17 tried that pile up no residue. Over the last 20 of 200 more cycles the mean growth is 0.064 with that haste, and 0.018 without."}}, "r²SCAN+rVV10": {"outcomes": {"50 to 525 °C": "no growth of ZrSi2", "550 to 650 °C": "self-limited growth, off the film's composition"}, "°C": [100, 150, 200, 250, 300, 350, 400], "Zr in a cycle": [0, 0, 0, 0, 0, 0, 0], "Si in a cycle": [0, 0, 0, 0, 0, 0, 0.0064], "Zr from the precursor alone": [0, 0, 0, 0.023, 0, 0, 0], "at_400_°C_where_the_cycles_give_no_growth": {"left_on_each_nm2": {"Si*": 6.5, "Br*": 3.3}, "most_limiting_step": "Br* + H* → HBr*, in the dose and purge of H2. Its barrier on the bare face is 2.36 eV. Made ten times faster both ways, it raises the growth a few cycles later from 0.0015 to 0.019, the most of 17 tried that pile up no residue. Over the last 20 of 200 more cycles the mean growth is 0.015 with that haste, and 0.0021 without."}}, "optB88-vdW": {"outcomes": {"50 to 650 °C": "no growth of ZrSi2"}, "°C": [100, 150, 200, 250, 300, 350, 400], "Zr in a cycle": [0, 0, 0, 0, -0.0093, 0, 0.0096], "Si in a cycle": [0.007, 0.009, 0.0097, 0, 0.0061, 0, 0.019], "Zr from the precursor alone": [0, 0, 0.017, 0.017, 0, 0, 0], "still_changing_in_the_last_cycle": "300 to 325 °C", "at_400_°C_where_the_cycles_give_no_growth": {"left_on_each_nm2": {"Si*": 6.6, "Br*": 2.7}, "most_limiting_step": "Br* + H* → HBr*, in the dose and purge of H2. Its barrier on the bare face is 2.13 eV. Made ten times faster both ways, it raises the growth a few cycles later from 0.0096 to 0.036, the most of 17 tried that pile up no residue. Over the last 20 of 200 more cycles the mean growth is 0.033 with that haste, and 0.0096 without."}}, "RPBE": {"outcomes": {"50 to 650 °C": "no growth of ZrSi2"}, "°C": [100, 150, 200, 250, 300, 350, 400], "Zr in a cycle": [0, 0, 0, 0, 0, 0, 0], "Si in a cycle": [0, 0, 0, 0, 0, 0, 0], "Zr from the precursor alone": [0, 0, 0, 0, 0, 0, 0], "still_changing_in_the_last_cycle": "525 to 575 °C", "at_400_°C_where_the_cycles_give_no_growth": {"left_on_each_nm2": {"Si*": 6.1, "Br*": 0.39}, "most_limiting_step": "Br* + H* → HBr*, in the dose and purge of H2. Its barrier on the bare face is 1.99 eV. Made ten times faster both ways, it raises the growth a few cycles later from 0.0042 to 0.012, the most of 7 tried that pile up no residue. Over the last 20 of 200 more cycles the mean growth is 0.0098 with that haste, and 0.0036 without."}}, "rev-vdW-DF2, if every adsorbate crowds every other": {"50 to 600 °C": "no growth of ZrSi2", "625 to 650 °C": "etching"}, "rev-vdW-DF2, if a metal atom can join or leave the film with one halogen, as at a kink": {"50 to 500 °C": "no growth of ZrSi2", "525 to 550 °C": "self-limited growth", "600 to 650 °C": "no growth of ZrSi2"}}, "one_simulated_cycle": {"about": "Cycle 81 of rev-vdW-DF2's simulation at 525 °C, on each nm². Only the largest amounts are given.", "doses": [{"dose": "ZrBr4", "gases_given_off_less_taken_up": {"ZrBr4(g)": -0.56, "SiBr2(g)": 0.12}, "left_after_its_purge": {"Si*": 6.6, "Br*": 2.4}, "change_in_solids": {"ZrSi(s)": 1.2, "ZrSi2(s)": -0.68}}, {"dose": "Si2Cl6", "gases_given_off_less_taken_up": {"ZrCl4(g)": 0.32, "Si2Cl6(g)": -0.21, "ZrBr4(g)": 0.051}, "left_after_its_purge": {"Si*": 6.6, "Br*": 2.2}, "change_in_solids": {"ZrSi(s)": -1.2, "ZrSi2(s)": 0.8}}, {"dose": "H2", "gases_given_off_less_taken_up": {"HBr(g)": 1.8, "H2(g)": -0.9}, "left_after_its_purge": {"Si*": 6.6, "Br*": 0.42}, "change_in_solids": {}}]}, "simulated_window_up_to_400_°C": {"rev-vdW-DF2": "none", "r²SCAN+rVV10": "none", "optB88-vdW": "none", "RPBE": "none", "agreement": "No functional has one.", "rev-vdW-DF2, if every adsorbate crowds every other": "none", "rev-vdW-DF2, if a metal atom can join or leave the film with one halogen, as at a kink": "none"}}